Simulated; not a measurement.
{"material": "amorphous Sc₀.₅Ta₀.₅O₁.₇₁N₀.₁₉ on 4H-SiC", "family": "amorphous insulators on GaN and silicon carbide", "design": {"channel": "4H-SiC", "host": "Sc", "guest": "Ta", "share": 0.5, "nitrogen": 0.1}, "what": "one periodic stack of amorphous Sc₀.₅Ta₀.₅O₁.₇₁N₀.₁₉ and 4H-SiC(0001), with two interfaces", "formula": "Sc17Ta17C120H24N8O68Si120", "method": "Quenched from the melt with the learned potential PET-MAD, and partly relaxed in r²SCAN with the channel's inner planes held. The barriers use this stack's line-up, HSE06 edges for the channel, and dielectric-dependent PBE0 edges for the vibrating glass. The channel is two mirrored halves, whose backs are capped with hydrogen and face each other across a gap.", "check_against_measurements": {"summary": "Barriers for holes were compared with 18 photoemission values from three groups, mostly of simple oxides on GaN. A change of insulator within one group's values was 0.63 eV off, against 1.03 eV for predicting no change, but among the metal oxides alone it was hardly better than predicting no change. Barriers for electrons failed the same check (1.6 eV off, no better than no change), and oxynitrides, the interface's own dipole and the other properties are unchecked.", "properties": {"barrier for holes": {"bar": "missed, with an error in a change of 0.63 eV, where 0.5 was allowed and predicting no change gives 1.03", "least_change_taken_as_resolved": "0.65 eV"}}, "failed": {"barrier for electrons": "an error in a change of 1.63 eV, against a bar of 0.50 and 1.60 for predicting no change"}}, "known_limit": "Against 12 measured cases on GaN and SiC, ten of this method's conduction edges were within about 0.8 eV, as often high as low. MgO's was about 3 eV too low, and that of an oxide of Al and Ti 1.5 eV too high. So a change in the barrier for electrons between insulators was no better than predicting none.", "caveats": ["By our own rule, a cell is partly crystallised if its cations' strongest Bragg peak is over half a perfect crystal's. Glassy ones have 0.15 to 0.4 of it, and some lie between.", "The hybrid's gaps of these glasses can miss those of real films by about 2 eV either way. Silica's is 9.9 eV against a measured 8.9 (Afanas'ev and Stesmans, 2000), and MgO's barriers on GaN are 2.3 eV for holes and 0.1 for electrons, against a measured 1.2 and 2.8 (Supardan and colleagues, 2019)."], "quench_ps": 13.8, "partly_crystallised": false, "strongest_bragg_peak_of_the_cations": 0.268, "barriers_ev": {"electrons": 0.377, "holes": 1.509}, "r2scan_gap_at_one_k_point_ev": 2.117, "largest_force_left_ev_angstrom": 0.082, "structure_from_learned_potential": {"lattice_angstrom": [[9.228, 5.328, 0.0], [-9.228, 5.328, 0.0], [0.0, 0.0, 46.082]], "sites_fractional": [["Si", 0.0017, 0.5058, 0.5944], ["Si", 0.1646, 0.8373, 0.5935], ["Si", 0.0006, 0.0048, 0.5941], ["Si", 0.1654, 0.3373, 0.5956], ["Si", 0.3326, 0.6716, 0.5945], ["Si", 0.3317, 0.174, 0.5937], ["Si", 0.4955, 0.504, 0.597], ["Si", 0.6629, 0.8354, 0.5952], ["Si", 0.5008, 0.005, 0.5947], ["Si", 0.6629, 0.3353, 0.5944], ["Si", 0.8342, 0.6728, 0.5955], ["Si", 0.8308, 0.1734, 0.5952], ["C", 0.167, 0.6717, 0.5807], ["C", 0.3327, 0.0038, 0.5811], ["C", 0.1642, 0.1708, 0.5806], ["C", 0.3316, 0.5048, 0.5813], ["C", 0.4987, 0.8368, 0.581], ["C", 0.4996, 0.3399, 0.5812], ["C", 0.6657, 0.6696, 0.5825], ["C", 0.8313, 0.004, 0.5825], ["C", 0.6651, 0.1702, 0.5805], ["C", 0.8325, 0.5039, 0.5822], ["C", 0.9991, 0.8371, 0.5805], ["C", 0.9984, 0.337, 0.5816], ["Si", 0.167, 0.6673, 0.5398], ["Si", 0.3334, 0.0006, 0.5401], ["Si", 0.1662, 0.1675, 0.54], ["Si", 0.3332, 0.5008, 0.5405], ["Si", 0.4997, 0.8336, 0.5401], ["Si", 0.5, 0.3349, 0.5403], ["Si", 0.6662, 0.6668, 0.5408], ["Si", 0.8328, 0.0007, 0.5406], ["Si", 0.6663, 0.1671, 0.5399], ["Si", 0.833, 0.5006, 0.5405], ["Si", 0.9998, 0.8339, 0.5398], ["Si", 0.9997, 0.3339, 0.5404], ["C", 0.1667, 0.5, 0.5265], ["C", 0.3333, 0.8333, 0.5265], ["C", 0.1667, 1.0, 0.5265], ["C", 0.3333, 0.3333, 0.5265], ["C", 0.5, 0.6667, 0.5265], ["C", 0.5, 0.1667, 0.5265], ["C", 0.6667, 0.5, 0.5265], ["C", 0.8333, 0.8333, 0.5265], ["C", 0.6667, 1.0, 0.5265], ["C", 0.8333, 0.3333, 0.5265], ["C", 0.0, 0.6667, 0.5265], ["C", 0.0, 0.1667, 0.5265], ["Si", 0.1667, 0.5, 0.4854], ["Si", 0.3333, 0.8333, 0.4854], ["Si", 0.1667, 1.0, 0.4854], ["Si", 0.3333, 0.3333, 0.4854], ["Si", 0.5, 0.6667, 0.4854], ["Si", 0.5, 0.1667, 0.4854], ["Si", 0.6667, 0.5, 0.4854], ["Si", 0.8333, 0.8333, 0.4854], ["Si", 0.6667, 1.0, 0.4854], ["Si", 0.8333, 0.3333, 0.4854], ["Si", 0.0, 0.6667, 0.4854], ["Si", 0.0, 0.1667, 0.4854], ["C", 0.1667, 0.6667, 0.4717], ["C", 0.3333, 0.0, 0.4717], ["C", 0.1667, 0.1667, 0.4717], ["C", 0.3333, 0.5, 0.4717], ["C", 0.5, 0.8333, 0.4717], ["C", 0.5, 0.3333, 0.4717], ["C", 0.6667, 0.6667, 0.4717], ["C", 0.8333, 0.0, 0.4717], ["C", 0.6667, 0.1667, 0.4717], ["C", 0.8333, 0.5, 0.4717], ["C", 0.0, 0.8333, 0.4717], ["C", 0.0, 0.3333, 0.4717], ["Si", 0.1667, 0.6667, 0.4308], ["Si", 0.3333, 0.0, 0.4308], ["Si", 0.1667, 0.1667, 0.4308], ["Si", 0.3333, 0.5, 0.4308], ["Si", 0.5, 0.8333, 0.4308], ["Si", 0.5, 0.3333, 0.4308], ["Si", 0.6667, 0.6667, 0.4308], ["Si", 0.8333, 0.0, 0.4308], ["Si", 0.6667, 0.1667, 0.4308], ["Si", 0.8333, 0.5, 0.4308], ["Si", 0.0, 0.8333, 0.4308], ["Si", 0.0, 0.3333, 0.4308], ["C", 1.0, 0.5, 0.4172], ["C", 0.1667, 0.8333, 0.4172], ["C", 0.0, 0.0, 0.4172], ["C", 0.1667, 0.3333, 0.4172], ["C", 0.3333, 0.6667, 0.4172], ["C", 0.3333, 0.1667, 0.4172], ["C", 0.5, 0.5, 0.4172], ["C", 0.6667, 0.8333, 0.4172], ["C", 0.5, 1.0, 0.4172], ["C", 0.6667, 0.3333, 0.4172], ["C", 0.8333, 0.6667, 0.4172], ["C", 0.8333, 0.1667, 0.4172], ["Si", 1.0, 0.5, 0.3761], ["Si", 0.1667, 0.8333, 0.3761], ["Si", 0.0, 0.0, 0.3761], ["Si", 0.1667, 0.3333, 0.3761], ["Si", 0.3333, 0.6667, 0.3761], ["Si", 0.3333, 0.1667, 0.3761], ["Si", 0.5, 0.5, 0.3761], ["Si", 0.6667, 0.8333, 0.3761], ["Si", 0.5, 1.0, 0.3761], ["Si", 0.6667, 0.3333, 0.3761], ["Si", 0.8333, 0.6667, 0.3761], ["Si", 0.8333, 0.1667, 0.3761], ["C", 0.1667, 0.6667, 0.3624], ["C", 0.3333, 0.0, 0.3624], ["C", 0.1667, 0.1667, 0.3624], ["C", 0.3333, 0.5, 0.3624], ["C", 0.5, 0.8333, 0.3624], ["C", 0.5, 0.3333, 0.3624], ["C", 0.6667, 0.6667, 0.3624], ["C", 0.8333, 0.0, 0.3624], ["C", 0.6667, 0.1667, 0.3624], ["C", 0.8333, 0.5, 0.3624], ["C", 0.0, 0.8333, 0.3624], ["C", 0.0, 0.3333, 0.3624], ["H", 0.1667, 0.6667, 0.3392], ["H", 0.3333, 0.0, 0.3392], ["H", 0.1667, 0.1667, 0.3392], ["H", 0.3333, 0.5, 0.3392], ["H", 0.5, 0.8333, 0.3392], ["H", 0.5, 0.3333, 0.3392], ["H", 0.6667, 0.6667, 0.3392], ["H", 0.8333, 0.0, 0.3392], ["H", 0.6667, 0.1667, 0.3392], ["H", 0.8333, 0.5, 0.3392], ["H", 0.0, 0.8333, 0.3392], ["H", 0.0, 0.3333, 0.3392], ["Si", 0.0021, 0.5009, 0.9991], ["Si", 0.1679, 0.8336, 0.9996], ["Si", 0.0031, 0.0017, 0.9998], ["Si", 0.1709, 0.3364, 0.9981], ["Si", 0.3343, 0.6654, 0.9989], ["Si", 0.3322, 0.1673, 0.9996], ["Si", 0.5025, 0.5027, 0.9995], ["Si", 0.6677, 0.8356, 0.0073], ["Si", 0.5006, 0.0028, 0.9967], ["Si", 0.6642, 0.3319, 0.9995], ["Si", 0.8383, 0.6708, 0.9992], ["Si", 0.8372, 0.1774, 0.9974], ["C", 0.1686, 0.6674, 0.013], ["C", 0.3359, 0.0019, 0.0129], ["C", 0.1673, 0.1682, 0.0133], ["C", 0.3364, 0.5016, 0.0133], ["C", 0.5003, 0.8362, 0.0128], ["C", 0.4992, 0.3344, 0.0133], ["C", 0.6691, 0.6687, 0.0137], ["C", 0.8354, 0.0053, 0.0116], ["C", 0.6672, 0.1668, 0.0124], ["C", 0.8329, 0.5003, 0.0127], ["C", 0.0014, 0.8354, 0.0138], ["C", 0.0037, 0.3352, 0.0131], ["Si", 0.1666, 0.6663, 0.0541], ["Si", 0.3341, 0.0008, 0.0541], ["Si", 0.1673, 0.1671, 0.0543], ["Si", 0.3331, 0.4996, 0.0542], ["Si", 0.4991, 0.8341, 0.0549], ["Si", 0.4993, 0.333, 0.0544], ["Si", 0.6668, 0.6661, 0.0553], ["Si", 0.8345, 0.0021, 0.0548], ["Si", 0.6667, 0.167, 0.0538], ["Si", 0.8335, 0.4999, 0.054], ["Si", 0.0008, 0.8336, 0.0545], ["Si", 0.0008, 0.3339, 0.054], ["C", 0.1667, 0.5, 0.0682], ["C", 0.3333, 0.8333, 0.0682], ["C", 0.1667, 1.0, 0.0682], ["C", 0.3333, 0.3333, 0.0682], ["C", 0.5, 0.6667, 0.0682], ["C", 0.5, 0.1667, 0.0682], ["C", 0.6667, 0.5, 0.0682], ["C", 0.8333, 0.8333, 0.0682], ["C", 0.6667, 1.0, 0.0682], ["C", 0.8333, 0.3333, 0.0682], ["C", 0.0, 0.6667, 0.0682], ["C", 0.0, 0.1667, 0.0682], ["Si", 0.1667, 0.5, 0.1093], ["Si", 0.3333, 0.8333, 0.1093], ["Si", 0.1667, 1.0, 0.1093], ["Si", 0.3333, 0.3333, 0.1093], ["Si", 0.5, 0.6667, 0.1093], ["Si", 0.5, 0.1667, 0.1093], ["Si", 0.6667, 0.5, 0.1093], ["Si", 0.8333, 0.8333, 0.1093], ["Si", 0.6667, 1.0, 0.1093], ["Si", 0.8333, 0.3333, 0.1093], ["Si", 0.0, 0.6667, 0.1093], ["Si", 0.0, 0.1667, 0.1093], ["C", 0.1667, 0.6667, 0.123], ["C", 0.3333, 0.0, 0.123], ["C", 0.1667, 0.1667, 0.123], ["C", 0.3333, 0.5, 0.123], ["C", 0.5, 0.8333, 0.123], ["C", 0.5, 0.3333, 0.123], ["C", 0.6667, 0.6667, 0.123], ["C", 0.8333, 0.0, 0.123], ["C", 0.6667, 0.1667, 0.123], ["C", 0.8333, 0.5, 0.123], ["C", 0.0, 0.8333, 0.123], ["C", 0.0, 0.3333, 0.123], ["Si", 0.1667, 0.6667, 0.1639], ["Si", 0.3333, 0.0, 0.1639], ["Si", 0.1667, 0.1667, 0.1639], ["Si", 0.3333, 0.5, 0.1639], ["Si", 0.5, 0.8333, 0.1639], ["Si", 0.5, 0.3333, 0.1639], ["Si", 0.6667, 0.6667, 0.1639], ["Si", 0.8333, 0.0, 0.1639], ["Si", 0.6667, 0.1667, 0.1639], ["Si", 0.8333, 0.5, 0.1639], ["Si", 0.0, 0.8333, 0.1639], ["Si", 0.0, 0.3333, 0.1639], ["C", 1.0, 0.5, 0.1775], ["C", 0.1667, 0.8333, 0.1775], ["C", 0.0, 0.0, 0.1775], ["C", 0.1667, 0.3333, 0.1775], ["C", 0.3333, 0.6667, 0.1775], ["C", 0.3333, 0.1667, 0.1775], ["C", 0.5, 0.5, 0.1775], ["C", 0.6667, 0.8333, 0.1775], ["C", 0.5, 1.0, 0.1775], ["C", 0.6667, 0.3333, 0.1775], ["C", 0.8333, 0.6667, 0.1775], ["C", 0.8333, 0.1667, 0.1775], ["Si", 1.0, 0.5, 0.2186], ["Si", 0.1667, 0.8333, 0.2186], ["Si", 0.0, 0.0, 0.2186], ["Si", 0.1667, 0.3333, 0.2186], ["Si", 0.3333, 0.6667, 0.2186], ["Si", 0.3333, 0.1667, 0.2186], ["Si", 0.5, 0.5, 0.2186], ["Si", 0.6667, 0.8333, 0.2186], ["Si", 0.5, 1.0, 0.2186], ["Si", 0.6667, 0.3333, 0.2186], ["Si", 0.8333, 0.6667, 0.2186], ["Si", 0.8333, 0.1667, 0.2186], ["C", 0.1667, 0.6667, 0.2322], ["C", 0.3333, 0.0, 0.2322], ["C", 0.1667, 0.1667, 0.2322], ["C", 0.3333, 0.5, 0.2322], ["C", 0.5, 0.8333, 0.2322], ["C", 0.5, 0.3333, 0.2322], ["C", 0.6667, 0.6667, 0.2322], ["C", 0.8333, 0.0, 0.2322], ["C", 0.6667, 0.1667, 0.2322], ["C", 0.8333, 0.5, 0.2322], ["C", 0.0, 0.8333, 0.2322], ["C", 0.0, 0.3333, 0.2322], ["H", 0.1667, 0.6667, 0.2555], ["H", 0.3333, 0.0, 0.2555], ["H", 0.1667, 0.1667, 0.2555], ["H", 0.3333, 0.5, 0.2555], ["H", 0.5, 0.8333, 0.2555], ["H", 0.5, 0.3333, 0.2555], ["H", 0.6667, 0.6667, 0.2555], ["H", 0.8333, 0.0, 0.2555], ["H", 0.6667, 0.1667, 0.2555], ["H", 0.8333, 0.5, 0.2555], ["H", 0.0, 0.8333, 0.2555], ["H", 0.0, 0.3333, 0.2555], ["Sc", 0.1014, 0.6763, 0.7607], ["O", 0.8535, 0.6959, 0.6309], ["O", 0.5618, 0.6469, 0.8388], ["O", 0.1598, 0.8373, 0.6301], ["O", 0.0958, 0.4816, 0.9089], ["Sc", 0.3575, 0.2698, 0.7746], ["Ta", 0.9263, 0.3524, 0.9313], ["N", 0.1622, 0.8424, 0.9629], ["O", 0.5124, 0.3321, 0.8472], ["O", 0.1027, 0.793, 0.7945], ["O", 0.5099, 0.9434, 0.8517], ["O", 0.1043, 0.7494, 0.8549], ["Ta", 0.6096, 0.5054, 0.8252], ["O", 0.8104, 0.423, 0.9161], ["O", 0.7838, 0.533, 0.843], ["O", 0.8768, 0.8555, 0.687], ["Ta", 0.8563, 0.5294, 0.7062], ["O", 0.7294, 0.2684, 0.7706], ["O", 0.7342, 0.8812, 0.7966], ["O", 0.2727, 0.6495, 0.7499], ["O", 0.0589, 0.5161, 0.7962], ["O", 0.3258, 0.8426, 0.676], ["O", 0.6612, 0.321, 0.6299], ["O", 0.351, 0.6724, 0.9644], ["O", 0.5149, 0.3427, 0.918], ["Sc", 0.3143, 0.4462, 0.6598], ["O", 0.3333, 0.3414, 0.6921], ["O", 0.3181, 0.0365, 0.8533], ["O", 0.1885, 0.341, 0.9631], ["O", 0.6621, 0.0233, 0.678], ["O", 0.1668, 0.3391, 0.6302], ["Sc", 0.2046, 0.9897, 0.8124], ["Ta", 0.2382, 0.5282, 0.8058], ["Ta", 0.9836, 0.8523, 0.6569], ["O", 0.8735, 0.7057, 0.7363], ["Sc", 0.9608, 0.0487, 0.7983], ["O", 0.4916, 0.1517, 0.681], ["Ta", 0.2347, 0.4658, 0.8872], ["O", 0.5435, 0.4273, 0.7892], ["O", 0.1822, 0.5266, 0.679], ["Sc", 0.7044, 0.0541, 0.8851], ["N", 0.5086, 0.0105, 0.6324], ["Sc", 0.8561, 0.3222, 0.8084], ["O", 0.3987, 0.7184, 0.8076], ["O", 0.3255, 0.1657, 0.9627], ["Sc", 0.6195, 0.7153, 0.8871], ["O", 0.8309, 0.6736, 0.9644], ["O", 0.7209, 0.9028, 0.8568], ["Sc", 0.3505, 0.9789, 0.714], ["Sc", 0.3309, 0.0281, 0.6513], ["Sc", 0.433, 0.7962, 0.9308], ["N", 0.4974, 0.0069, 0.9593], ["Sc", 0.9514, 0.7257, 0.8271], ["O", 0.0046, 0.9337, 0.8276], ["Ta", 0.5493, 0.1078, 0.7691], ["O", 0.5933, 0.022, 0.8024], ["N", 0.4283, 0.1315, 0.7979], ["O", 0.1702, 0.8586, 0.7343], ["O", 0.7026, 0.5943, 0.8968], ["Sc", 0.6736, 0.383, 0.8806], ["O", 0.3283, 0.1754, 0.6285], ["Ta", 0.1587, 0.654, 0.6587], ["O", 0.0266, 0.531, 0.6296], ["Ta", 0.4544, 0.7513, 0.7322], ["O", 0.9971, 0.4904, 0.9641], ["Ta", 0.7647, 0.7584, 0.7641], ["O", 0.0544, 0.8691, 0.9057], ["O", 0.8795, 0.2036, 0.9041], ["N", 0.5821, 0.7009, 0.7489], ["O", 0.167, 0.1135, 0.7855], ["O", 0.9159, 0.9525, 0.7544], ["Ta", 0.6854, 0.1983, 0.6573], ["O", 0.9513, 0.2164, 0.8087], ["N", 0.4112, 0.5895, 0.905], ["O", 0.627, 0.8793, 0.9109], ["O", 0.0102, 0.0076, 0.9641], ["N", 0.7146, 0.2487, 0.8453], ["O", 0.6673, 0.4868, 0.7098], ["O", 0.1601, 0.973, 0.6815], ["O", 0.4805, 0.5062, 0.6317], ["O", 0.5899, 0.1521, 0.9004], ["Ta", 0.1401, 0.9709, 0.9415], ["O", 0.9998, 0.9929, 0.6298], ["Sc", 0.7001, 0.521, 0.9379], ["O", 0.3317, 0.6871, 0.6314], ["O", 0.779, 0.6587, 0.7971], ["Ta", 0.2128, 0.8855, 0.8827], ["O", 0.2813, 0.4135, 0.784], ["O", 0.5201, 0.5079, 0.9641], ["O", 0.4297, 0.1767, 0.7399], ["O", 0.2186, 0.2981, 0.9002], ["Sc", 0.0171, 0.9064, 0.7219], ["Ta", 0.5201, 0.1182, 0.8359], ["O", 0.4762, 0.7234, 0.6909], ["Ta", 0.5912, 0.8515, 0.8251], ["O", 0.0006, 0.6743, 0.6787], ["Sc", 0.3541, 0.3801, 0.9361], ["O", 0.6416, 0.8338, 0.631], ["O", 0.2255, 0.4739, 0.8447], ["O", 0.3047, 0.8007, 0.8998], ["O", 0.9526, 0.5081, 0.7362], ["N", 0.4973, 0.9501, 0.7392], ["O", 0.8019, 0.3573, 0.6834], ["Sc", 0.4836, 0.3122, 0.7038], ["O", 0.3128, 0.0539, 0.9148], ["Ta", 0.5247, 0.8604, 0.6585], ["Ta", 0.5002, 0.1581, 0.9353], ["O", 0.8469, 0.2009, 0.9623], ["O", 0.6453, 0.3209, 0.9637], ["O", 0.8175, 0.1861, 0.6308]]}, "structure_after_r2scan": {"lattice_angstrom": [[9.228, 5.328, 0.0], [-9.228, 5.328, 0.0], [0.0, 0.0, 46.082]], "sites_fractional": [["Si", 0.001, 0.5015, 0.5943], ["Si", 0.1636, 0.833, 0.5936], ["Si", 0.9999, 0.001, 0.5946], ["Si", 0.165, 0.3335, 0.5958], ["Si", 0.3322, 0.6676, 0.5942], ["Si", 0.3314, 0.1702, 0.5944], ["Si", 0.4956, 0.5003, 0.5971], ["Si", 0.663, 0.8316, 0.595], ["Si", 0.5007, 0.0008, 0.5948], ["Si", 0.6625, 0.3311, 0.5948], ["Si", 0.8333, 0.6685, 0.5955], ["Si", 0.8312, 0.1695, 0.595], ["C", 0.1664, 0.6682, 0.5807], ["C", 0.3323, 0.0005, 0.5816], ["C", 0.164, 0.1672, 0.581], ["C", 0.3314, 0.5012, 0.5815], ["C", 0.4987, 0.8333, 0.581], ["C", 0.4993, 0.3361, 0.5816], ["C", 0.6654, 0.6662, 0.5824], ["C", 0.8315, 0.0007, 0.5826], ["C", 0.6652, 0.1669, 0.5806], ["C", 0.8319, 0.5002, 0.5824], ["C", 0.9986, 0.8339, 0.5807], ["C", 0.9984, 0.3337, 0.5816], ["Si", 0.1669, 0.6668, 0.5398], ["Si", 0.3333, 1.0, 0.5402], ["Si", 0.1661, 0.1668, 0.5402], ["Si", 0.3331, 0.5001, 0.5405], ["Si", 0.4996, 0.8331, 0.54], ["Si", 0.4999, 0.3342, 0.5405], ["Si", 0.6661, 0.6661, 0.5408], ["Si", 0.833, 0.0002, 0.5406], ["Si", 0.6662, 0.1666, 0.54], ["Si", 0.8327, 0.4998, 0.5406], ["Si", 0.9998, 0.8335, 0.5399], ["Si", 0.9997, 0.3332, 0.5404], ["C", 0.1667, 0.5, 0.5265], ["C", 0.3333, 0.8333, 0.5265], ["C", 0.1667, 1.0, 0.5265], ["C", 0.3333, 0.3333, 0.5265], ["C", 0.5, 0.6667, 0.5265], ["C", 0.5, 0.1667, 0.5265], ["C", 0.6667, 0.5, 0.5265], ["C", 0.8333, 0.8333, 0.5265], ["C", 0.6667, 1.0, 0.5265], ["C", 0.8333, 0.3333, 0.5265], ["C", 0.0, 0.6667, 0.5265], ["C", 0.0, 0.1667, 0.5265], ["Si", 0.1667, 0.5, 0.4854], ["Si", 0.3333, 0.8333, 0.4854], ["Si", 0.1667, 1.0, 0.4854], ["Si", 0.3333, 0.3333, 0.4854], ["Si", 0.5, 0.6667, 0.4854], ["Si", 0.5, 0.1667, 0.4854], ["Si", 0.6667, 0.5, 0.4854], ["Si", 0.8333, 0.8333, 0.4854], ["Si", 0.6667, 1.0, 0.4854], ["Si", 0.8333, 0.3333, 0.4854], ["Si", 0.0, 0.6667, 0.4854], ["Si", 0.0, 0.1667, 0.4854], ["C", 0.1667, 0.6667, 0.4717], ["C", 0.3333, 0.0, 0.4717], ["C", 0.1667, 0.1667, 0.4717], ["C", 0.3333, 0.5, 0.4717], ["C", 0.5, 0.8333, 0.4717], ["C", 0.5, 0.3333, 0.4717], ["C", 0.6667, 0.6667, 0.4717], ["C", 0.8333, 0.0, 0.4717], ["C", 0.6667, 0.1667, 0.4717], ["C", 0.8333, 0.5, 0.4717], ["C", 0.0, 0.8333, 0.4717], ["C", 0.0, 0.3333, 0.4717], ["Si", 0.1667, 0.6667, 0.4308], ["Si", 0.3333, 0.0, 0.4308], ["Si", 0.1667, 0.1667, 0.4308], ["Si", 0.3333, 0.5, 0.4308], ["Si", 0.5, 0.8333, 0.4308], ["Si", 0.5, 0.3333, 0.4308], ["Si", 0.6667, 0.6667, 0.4308], ["Si", 0.8333, 0.0, 0.4308], ["Si", 0.6667, 0.1667, 0.4308], ["Si", 0.8333, 0.5, 0.4308], ["Si", 0.0, 0.8333, 0.4308], ["Si", 0.0, 0.3333, 0.4308], ["C", 1.0, 0.5, 0.4172], ["C", 0.1667, 0.8333, 0.4172], ["C", 0.0, 0.0, 0.4172], ["C", 0.1667, 0.3333, 0.4172], ["C", 0.3333, 0.6667, 0.4172], ["C", 0.3333, 0.1667, 0.4172], ["C", 0.5, 0.5, 0.4172], ["C", 0.6667, 0.8333, 0.4172], ["C", 0.5, 1.0, 0.4172], ["C", 0.6667, 0.3333, 0.4172], ["C", 0.8333, 0.6667, 0.4172], ["C", 0.8333, 0.1667, 0.4172], ["Si", 1.0, 0.5, 0.3761], ["Si", 0.1667, 0.8333, 0.3761], ["Si", 0.0, 0.0, 0.3761], ["Si", 0.1667, 0.3333, 0.3761], ["Si", 0.3333, 0.6667, 0.3761], ["Si", 0.3333, 0.1667, 0.3761], ["Si", 0.5, 0.5, 0.3761], ["Si", 0.6667, 0.8333, 0.3761], ["Si", 0.5, 1.0, 0.3761], ["Si", 0.6667, 0.3333, 0.3761], ["Si", 0.8333, 0.6667, 0.3761], ["Si", 0.8333, 0.1667, 0.3761], ["C", 0.1667, 0.6667, 0.3624], ["C", 0.3333, 0.0, 0.3624], ["C", 0.1667, 0.1667, 0.3624], ["C", 0.3333, 0.5, 0.3624], ["C", 0.5, 0.8333, 0.3624], ["C", 0.5, 0.3333, 0.3624], ["C", 0.6667, 0.6667, 0.3624], ["C", 0.8333, 0.0, 0.3624], ["C", 0.6667, 0.1667, 0.3624], ["C", 0.8333, 0.5, 0.3624], ["C", 0.0, 0.8333, 0.3624], ["C", 0.0, 0.3333, 0.3624], ["H", 0.1667, 0.6667, 0.3392], ["H", 0.3333, 0.0, 0.3392], ["H", 0.1667, 0.1667, 0.3392], ["H", 0.3333, 0.5, 0.3392], ["H", 0.5, 0.8333, 0.3392], ["H", 0.5, 0.3333, 0.3392], ["H", 0.6667, 0.6667, 0.3392], ["H", 0.8333, 0.0, 0.3392], ["H", 0.6667, 0.1667, 0.3392], ["H", 0.8333, 0.5, 0.3392], ["H", 0.0, 0.8333, 0.3392], ["H", 0.0, 0.3333, 0.3392], ["Si", 0.0014, 0.4976, 0.9991], ["Si", 0.167, 0.8312, 0.9998], ["Si", 0.0028, 0.999, 0.9999], ["Si", 0.171, 0.3337, 0.9983], ["Si", 0.3347, 0.6628, 0.9994], ["Si", 0.3319, 0.164, 0.9997], ["Si", 0.5023, 0.4993, 0.9995], ["Si", 0.6673, 0.8329, 0.007], ["Si", 0.5009, 0.9992, 0.9973], ["Si", 0.6637, 0.3279, 0.9998], ["Si", 0.8371, 0.6672, 0.9993], ["Si", 0.8373, 0.1736, 0.9983], ["C", 0.168, 0.6649, 0.0129], ["C", 0.3355, 0.9993, 0.013], ["C", 0.1673, 0.1658, 0.0134], ["C", 0.3363, 0.4988, 0.0134], ["C", 0.5003, 0.8335, 0.0133], ["C", 0.499, 0.3313, 0.0133], ["C", 0.6685, 0.6662, 0.0136], ["C", 0.8353, 0.0024, 0.012], ["C", 0.6675, 0.1642, 0.0129], ["C", 0.8327, 0.4975, 0.0127], ["C", 0.0003, 0.8325, 0.014], ["C", 0.0042, 0.3332, 0.0133], ["Si", 0.1664, 0.6657, 0.054], ["Si", 0.334, 0.0004, 0.054], ["Si", 0.1673, 0.1666, 0.0542], ["Si", 0.3331, 0.499, 0.0542], ["Si", 0.4994, 0.8336, 0.055], ["Si", 0.499, 0.3323, 0.0543], ["Si", 0.6665, 0.6658, 0.0552], ["Si", 0.8342, 0.0013, 0.0548], ["Si", 0.6667, 0.1665, 0.0539], ["Si", 0.8335, 0.4993, 0.054], ["Si", 0.0005, 0.8331, 0.0545], ["Si", 0.0009, 0.3337, 0.054], ["C", 0.1667, 0.5, 0.0682], ["C", 0.3333, 0.8333, 0.0682], ["C", 0.1667, 1.0, 0.0682], ["C", 0.3333, 0.3333, 0.0682], ["C", 0.5, 0.6667, 0.0682], ["C", 0.5, 0.1667, 0.0682], ["C", 0.6667, 0.5, 0.0682], ["C", 0.8333, 0.8333, 0.0682], ["C", 0.6667, 1.0, 0.0682], ["C", 0.8333, 0.3333, 0.0682], ["C", 0.0, 0.6667, 0.0682], ["C", 0.0, 0.1667, 0.0682], ["Si", 0.1667, 0.5, 0.1093], ["Si", 0.3333, 0.8333, 0.1093], ["Si", 0.1667, 1.0, 0.1093], ["Si", 0.3333, 0.3333, 0.1093], ["Si", 0.5, 0.6667, 0.1093], ["Si", 0.5, 0.1667, 0.1093], ["Si", 0.6667, 0.5, 0.1093], ["Si", 0.8333, 0.8333, 0.1093], ["Si", 0.6667, 1.0, 0.1093], ["Si", 0.8333, 0.3333, 0.1093], ["Si", 0.0, 0.6667, 0.1093], ["Si", 0.0, 0.1667, 0.1093], ["C", 0.1667, 0.6667, 0.123], ["C", 0.3333, 0.0, 0.123], ["C", 0.1667, 0.1667, 0.123], ["C", 0.3333, 0.5, 0.123], ["C", 0.5, 0.8333, 0.123], ["C", 0.5, 0.3333, 0.123], ["C", 0.6667, 0.6667, 0.123], ["C", 0.8333, 0.0, 0.123], ["C", 0.6667, 0.1667, 0.123], ["C", 0.8333, 0.5, 0.123], ["C", 0.0, 0.8333, 0.123], ["C", 0.0, 0.3333, 0.123], ["Si", 0.1667, 0.6667, 0.1639], ["Si", 0.3333, 0.0, 0.1639], ["Si", 0.1667, 0.1667, 0.1639], ["Si", 0.3333, 0.5, 0.1639], ["Si", 0.5, 0.8333, 0.1639], ["Si", 0.5, 0.3333, 0.1639], ["Si", 0.6667, 0.6667, 0.1639], ["Si", 0.8333, 0.0, 0.1639], ["Si", 0.6667, 0.1667, 0.1639], ["Si", 0.8333, 0.5, 0.1639], ["Si", 0.0, 0.8333, 0.1639], ["Si", 0.0, 0.3333, 0.1639], ["C", 1.0, 0.5, 0.1775], ["C", 0.1667, 0.8333, 0.1775], ["C", 0.0, 0.0, 0.1775], ["C", 0.1667, 0.3333, 0.1775], ["C", 0.3333, 0.6667, 0.1775], ["C", 0.3333, 0.1667, 0.1775], ["C", 0.5, 0.5, 0.1775], ["C", 0.6667, 0.8333, 0.1775], ["C", 0.5, 1.0, 0.1775], ["C", 0.6667, 0.3333, 0.1775], ["C", 0.8333, 0.6667, 0.1775], ["C", 0.8333, 0.1667, 0.1775], ["Si", 1.0, 0.5, 0.2186], ["Si", 0.1667, 0.8333, 0.2186], ["Si", 0.0, 0.0, 0.2186], ["Si", 0.1667, 0.3333, 0.2186], ["Si", 0.3333, 0.6667, 0.2186], ["Si", 0.3333, 0.1667, 0.2186], ["Si", 0.5, 0.5, 0.2186], ["Si", 0.6667, 0.8333, 0.2186], ["Si", 0.5, 1.0, 0.2186], ["Si", 0.6667, 0.3333, 0.2186], ["Si", 0.8333, 0.6667, 0.2186], ["Si", 0.8333, 0.1667, 0.2186], ["C", 0.1667, 0.6667, 0.2322], ["C", 0.3333, 0.0, 0.2322], ["C", 0.1667, 0.1667, 0.2322], ["C", 0.3333, 0.5, 0.2322], ["C", 0.5, 0.8333, 0.2322], ["C", 0.5, 0.3333, 0.2322], ["C", 0.6667, 0.6667, 0.2322], ["C", 0.8333, 0.0, 0.2322], ["C", 0.6667, 0.1667, 0.2322], ["C", 0.8333, 0.5, 0.2322], ["C", 0.0, 0.8333, 0.2322], ["C", 0.0, 0.3333, 0.2322], ["H", 0.1667, 0.6667, 0.2555], ["H", 0.3333, 0.0, 0.2555], ["H", 0.1667, 0.1667, 0.2555], ["H", 0.3333, 0.5, 0.2555], ["H", 0.5, 0.8333, 0.2555], ["H", 0.5, 0.3333, 0.2555], ["H", 0.6667, 0.6667, 0.2555], ["H", 0.8333, 0.0, 0.2555], ["H", 0.6667, 0.1667, 0.2555], ["H", 0.8333, 0.5, 0.2555], ["H", 0.0, 0.8333, 0.2555], ["H", 0.0, 0.3333, 0.2555], ["Sc", 0.1074, 0.6548, 0.76], ["O", 0.8512, 0.6868, 0.6311], ["O", 0.5685, 0.6232, 0.84], ["O", 0.1574, 0.8289, 0.6306], ["O", 0.1014, 0.4682, 0.9092], ["Sc", 0.3595, 0.2436, 0.7748], ["Ta", 0.9325, 0.3406, 0.932], ["N", 0.1625, 0.8413, 0.9631], ["O", 0.5183, 0.3076, 0.8474], ["O", 0.1127, 0.7682, 0.7946], ["O", 0.5101, 0.9178, 0.8521], ["O", 0.1026, 0.7238, 0.8563], ["Ta", 0.6148, 0.4825, 0.8253], ["O", 0.8117, 0.4059, 0.9169], ["O", 0.7885, 0.5052, 0.843], ["O", 0.8769, 0.839, 0.6877], ["Ta", 0.8584, 0.5126, 0.7067], ["O", 0.7353, 0.2437, 0.7715], ["O", 0.7373, 0.8543, 0.7971], ["O", 0.2773, 0.6223, 0.7522], ["O", 0.058, 0.4917, 0.7967], ["O", 0.3265, 0.8307, 0.6759], ["O", 0.659, 0.3124, 0.6304], ["O", 0.3536, 0.6682, 0.965], ["O", 0.5176, 0.3307, 0.9183], ["Sc", 0.3161, 0.4359, 0.6598], ["O", 0.3418, 0.336, 0.6926], ["O", 0.3197, 0.0133, 0.8539], ["O", 0.1883, 0.3372, 0.9633], ["O", 0.6584, 0.0112, 0.678], ["O", 0.1661, 0.3343, 0.6305], ["Sc", 0.2081, 0.9634, 0.8128], ["Ta", 0.2388, 0.5025, 0.8049], ["Ta", 0.9819, 0.8426, 0.6566], ["O", 0.8799, 0.6861, 0.7368], ["Sc", 0.9636, 0.0224, 0.7992], ["O", 0.491, 0.1383, 0.6812], ["Ta", 0.235, 0.4459, 0.8868], ["O", 0.543, 0.4029, 0.7897], ["O", 0.1817, 0.5174, 0.6792], ["Sc", 0.7106, 0.0382, 0.885], ["N", 0.5073, 0.0018, 0.6326], ["Sc", 0.8613, 0.2978, 0.8089], ["O", 0.4034, 0.6906, 0.8086], ["O", 0.3252, 0.1599, 0.9627], ["Sc", 0.6227, 0.6977, 0.8869], ["O", 0.8287, 0.6661, 0.9645], ["O", 0.7241, 0.8832, 0.857], ["Sc", 0.3565, 0.9625, 0.7138], ["Sc", 0.3291, 0.0192, 0.6515], ["Sc", 0.4348, 0.7807, 0.9303], ["N", 0.4987, 0.9999, 0.9599], ["Sc", 0.9576, 0.6943, 0.8262], ["O", 0.0057, 0.9013, 0.8274], ["Ta", 0.5543, 0.0849, 0.7694], ["O", 0.5966, 0.9963, 0.8026], ["N", 0.4325, 0.106, 0.7983], ["O", 0.1754, 0.8389, 0.7341], ["O", 0.7048, 0.5745, 0.8965], ["Sc", 0.6782, 0.3666, 0.8813], ["O", 0.3277, 0.1688, 0.6293], ["Ta", 0.1578, 0.6434, 0.6583], ["O", 0.0249, 0.5211, 0.6297], ["Ta", 0.454, 0.7273, 0.732], ["O", 0.9961, 0.4838, 0.9641], ["Ta", 0.7674, 0.7357, 0.7644], ["O", 0.0532, 0.8587, 0.9059], ["O", 0.8818, 0.1883, 0.9053], ["N", 0.5861, 0.6825, 0.7486], ["O", 0.1704, 0.0882, 0.7866], ["O", 0.9206, 0.9287, 0.7554], ["Ta", 0.6837, 0.1862, 0.6567], ["O", 0.9559, 0.1913, 0.8102], ["N", 0.4113, 0.5717, 0.9048], ["O", 0.6295, 0.8621, 0.9111], ["O", 0.0104, 0.0033, 0.9643], ["N", 0.7185, 0.2194, 0.8463], ["O", 0.6702, 0.4673, 0.7131], ["O", 0.1591, 0.9593, 0.6819], ["O", 0.4819, 0.5012, 0.6319], ["O", 0.5911, 0.1354, 0.9004], ["Ta", 0.1385, 0.9657, 0.9413], ["O", 0.9979, 0.9868, 0.6306], ["Sc", 0.7026, 0.5079, 0.9384], ["O", 0.3318, 0.6814, 0.6312], ["O", 0.7813, 0.6319, 0.797], ["Ta", 0.2084, 0.8659, 0.8833], ["O", 0.2809, 0.3841, 0.7843], ["O", 0.5202, 0.5002, 0.9641], ["O", 0.4356, 0.1565, 0.7403], ["O", 0.2171, 0.2798, 0.9014], ["Sc", 0.0208, 0.8862, 0.7219], ["Ta", 0.5243, 0.0961, 0.8366], ["O", 0.4774, 0.7097, 0.6902], ["Ta", 0.5929, 0.8284, 0.8252], ["O", 0.0002, 0.661, 0.6792], ["Sc", 0.3541, 0.3671, 0.9366], ["O", 0.6429, 0.8265, 0.6309], ["O", 0.225, 0.4492, 0.8441], ["O", 0.3023, 0.7848, 0.9009], ["O", 0.9571, 0.4873, 0.7356], ["N", 0.4965, 0.9244, 0.7398], ["O", 0.7994, 0.3398, 0.6838], ["Sc", 0.4868, 0.2979, 0.7043], ["O", 0.3139, 0.0381, 0.9152], ["Ta", 0.523, 0.8485, 0.6581], ["Ta", 0.5008, 0.1457, 0.9349], ["O", 0.8479, 0.1924, 0.9632], ["O", 0.6439, 0.3121, 0.9641], ["O", 0.8179, 0.1774, 0.6308]]}, "definitions": "The barrier for holes is the channel's valence edge less the insulator's, and that for electrons is the insulator's conduction edge less the channel's. By our own rule, the glass's valence edge passes over one filled level for every 20 anions, which in oxides usually puts it 0.2 to 0.7 eV under the highest, and with nitrogen can put it further. Its conduction edge passes over up to as many empty levels that are spread over fewer than ten atoms.", "run_times": ["r²SCAN and HSE06 on the channel's crystal (8 atoms): 8 s on 16 vCPUs (Intel Xeon).", "melt, quench and vibrations of the glass with PET-MAD, 6 runs (99 atoms): 1,818 to 2,136 s each on 4 vCPUs (AMD EPYC).", "r²SCAN relaxation of the glass in the DFT code, 6 runs (99 atoms): 211 to 496 s each on 16 vCPUs (Intel Xeon).", "levels of the glass in the DFT code, once with HSE06 and twice with dielectric-dependent PBE0, 6 runs (99 atoms): 332 to 553 s each on 16 vCPUs (Intel Xeon).", "melt and quench of the insulator on the channel with PET-MAD, 10 runs (278 atoms): 973 to 2,416 s each on 16 vCPUs (AMD EPYC, Intel Xeon).", "r²SCAN relaxation of the stack in the DFT code, 10 runs (374 atoms): 226 to 627 s each on 16 vCPUs (Intel Xeon)."]}